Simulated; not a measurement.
{"title": "BH₂* → BH* + H*, at the two atoms of one dimer (Si–BH₂ and Si–H) on Si(001)-2×1, with one Ge atom in the nearest like top site that isn't bonded to the site", "sort": "decomposition of an adsorbed fragment", "process": "epitaxy on Si from the vapour, or its doping, pretreatment or contamination", "equation": "BH₂* → BH* + H*", "surface": "Si(001)-2×1, with one Ge atom in the nearest like top site that isn't bonded to the site: rows of dimers, eight to a cell. It is clean but for the reacting site. The site is the two atoms of one dimer (Si and Si), of which the first bears BH₂ and the second H. In the equation, * marks a group on the surface.", "series": [{"series": "decomposition of an adsorbed fragment, as a guest atom changes (reaction: BH₂* → BH* + H*; crystal: Si; face: (001)-2×1; cover of the other sites: none; other atom's group: H; at the two atoms of one dimer (Si–BH₂ and Si–H))", "what_changes": "a guest atom", "here": "with one Ge atom in the nearest like top site that isn't bonded to the site"}, {"series": "decomposition of an adsorbed fragment, as the reaction changes (crystal: Si; face: (001)-2×1; cover of the other sites: none; site: the two atoms of one dimer; other atom's group: H; a guest atom: with one Ge atom in the nearest like top site that isn't bonded to the site)", "what_changes": "the reaction", "here": "BH₂* → BH* + H*, at the two atoms of one dimer (Si–BH₂ and Si–H)"}], "method": {"slab": "The slab has 7 atomic layers, and was built at the bulk's r²SCAN+rVV10 lattice constants. Its lowest two layers are held, as is the underside's ending of H. The top's reconstruction and cover were chosen, and weren't tested against others. For this record DFT relaxed all but the 64 held atoms of the slab's 148 (BGeSi₁₁₁H₃₅), in a periodic cell of 15.37 by 15.37 Å at 90° (2.36 nm²) that is 22.5 Å high.", "dft": "Plane-wave PAW DFT in our DFT code, with a cutoff of 510 eV (around which the plane waves fade out), the single k-point (0.25, 0.25), Gaussian smearing of 0.02 eV and a dipole correction. Structures were converged on r²SCAN+rVV10's own forces, to 0.03 eV/Å unless a doubt says otherwise, by our optimiser, in which a learned potential only chooses the next point. Each energy is then a single point with a search for lower electronic states, magnetic ones included. The values in HSE06-D3(BJ), rev-vdW-DF2 and RPBE are such single points on r²SCAN+rVV10's structures, and not those methods' own minima or saddles. RPBE has no dispersion term, so can put a state that dispersion binds, as it does a large adsorbed molecule, far too high.", "search": "Paths were searched with the potential PET-MAD (PET-MAD-S 1.6, learned from r²SCAN without spin), with D3(BJ) added. From 13 choices of reacting atoms it relaxed 104 poses with the bonds half made, tried to climb from 16 of them to saddles, and drove the bonds from 10 other starts, and found 4 paths, repeats included. The choices were of these sorts: the group's H moves to a surface Ge atom that is two bonds from its site, and its B atom bonds to a surface Si atom that is bonded to its site; the group's H moves to a surface Ge atom that is two bonds from its site, and its B atom bonds to a surface Si atom that is two bonds from its site; the group's H moves to a surface Ge atom that is two bonds from its site, and its B atom bonds to a surface Si atom that is three or more bonds from its site; the group's H moves to a surface Si atom that is two bonds from its site, and its B atom bonds to a surface Si atom that is bonded to its site; the group's H moves to a surface Si atom that is two bonds from its site, and its B atom bonds to a surface Ge atom that is two bonds from its site; the group's H moves to a surface Si atom that is two bonds from its site, and its B atom bonds to a surface Si atom that is three or more bonds from its site; the group's H moves to a surface Si atom that is three or more bonds from its site, and its B atom bonds to a surface Si atom that is bonded to its site; the group's H moves to a surface Si atom that is three or more bonds from its site, and its B atom bonds to a surface Ge atom that is two bonds from its site; and 2 more. One of the lowest paths was then tried in DFT. Each saddle has a negative curvature in DFT, and was followed down on both sides. A lower path, or another reaction altogether, may exist.", "zero_point_terms": "They are harmonic, from the vibrations of 12 atoms at and around the reacting bonds, with all the others held. Each is for r²SCAN+rVV10's own states, and needn't suit a method whose value is between others.", "warnings": "The optimiser's points go through the program's interface for dynamics, which can warn of a trajectory's energy whenever the search jumps to an unrelated structure. A real change of electronic state at a given structure shows against its single point, and is then listed as a doubt."}, "known_errors": ["This sort of step missed our check against measurements. Against a barrier that we estimated from the measured lifetime of SiH₃ on Si(001) and an assumed prefactor, with zero-point terms added and the lowest of our mechanisms, r²SCAN+rVV10 was 0.34 eV too low (36% of its size). On the same structures the error was 0.34 eV (37%) in HSE06-D3(BJ), 0.53 eV (56%) in rev-vdW-DF2, 0.40 eV (43%) in RPBE.", "In 94 random steps of this kind, a second search with two to four times the tries found a path more than 0.1 eV lower, or one with no barrier, in 6, where barriers averaged 1.0 eV. Six slower ones hadn't ended, and neither search can find a mechanism that wasn't among its routes.", "On our structures, mostly of non-metals, VASP's single points repeated 133 of r²SCAN+rVV10's barriers to 0.008 eV on average (1% of their mean size), and 159 reaction energies to 0.012 eV (1%). A finer k-mesh moved such values by under 0.01 eV on average (under 1%), and by 0.17 eV at most.", "Energies are electronic ones, extrapolated to no smearing, with no zero-point, thermal or entropy terms and no spin–orbit coupling. They hold for this slab and coverage, and the slab's size wasn't varied for this case."], "doubts": ["Some of these results are doubtful; see the notes after them."], "reacting_bonds": {"site_and_mechanism": "the group's H moves to a surface Si atom that is three or more bonds from its site, and its B atom bonds to a surface Si atom that is two bonds from its site", "bonds_to_form": ["H147–Si10", "B146–Si15"], "bonds_to_break": ["B146–H147"]}, "outcome": "One saddle was found on the path.", "values": [{"quantity": "barrier"}, {"quantity": "reverse barrier"}, {"quantity": "reaction energy", "definition": "The energy of the path's end less that of the surface before the step. It's negative where the step releases energy. The product is the minimum in which this path ends, and may not be the lowest.", "eV": {"r²SCAN+rVV10": -0.61, "HSE06-D3(BJ)": -0.45, "rev-vdW-DF2": -0.26, "RPBE": -0.27}, "agreement": "The slab's 3 methods with dispersion agree on the sign, and span 0.35 eV, or 57% of r²SCAN+rVV10's value. RPBE, without dispersion, has the same sign as r²SCAN+rVV10.", "zero_point_term_to_add_eV": {"r²SCAN+rVV10": 0.01}}, {"quantity": "reaction energy to the lowest product found", "definition": "The same equation's energy, to the lowest product of a separate search over sites and conformers, which was built by rule and relaxed by DFT. No path to that product was calculated. This case's series take this value. Its route or site, before it relaxed: the group's B atom bridges to a Si atom of the next dimer along the row, and what it loses takes that dimer's other atom. In it Si15 is bonded to B146, Si16, Si31 and Si27; Si16 is bonded to H147, Si28, Si32 and Si15; B146 is bonded to H148, Si11, Si15 and Si27; H147 is bonded to Si16.", "eV": {"r²SCAN+rVV10": -0.78, "HSE06-D3(BJ)": -0.69, "rev-vdW-DF2": -0.64, "RPBE": -0.64}, "agreement": "The slab's 3 methods with dispersion agree on the sign, and span 0.14 eV, or 18% of r²SCAN+rVV10's value. RPBE, without dispersion, has the same sign as r²SCAN+rVV10."}], "notes": ["HSE06-D3(BJ)'s values are less sure, since the program warned of the surface before the step, the saddle and the path's end (dispersion reference change)."], "states": {"about": "All of these are r²SCAN+rVV10's, unless a key names another method. An atom's number is its place in the cell, and a bonded neighbour is any atom within about 1.3 times the sum of the covalent radii, which at a saddle can be a mere contact. Energies count from the surface before the step, with any arriving gas far away. An imaginary wavenumber is from DFT's curvature along a direction that the optimiser's model gave, so its size is a lower limit. Stiff vibrations are the harmonic ones above 1300 cm⁻¹, of the atoms around the reacting bonds alone. Bader's charges are left out where their basins were doubtful, and on a slab with covalent bonds between like atoms, where their signs can mislead. Löwdin's are on another scale, and are too positive by the electrons that their orbitals miss, as their mean shows. Atoms' moments are Hirshfeld's. A slab's gap and edges are those of the whole thin slab at its k-points, surface states and underside included, so they aren't the material's own. Those points omit Γ, so they can overstate even the slab's gap, and serve only to compare states. The dipole is the whole cell's, and is positive where its positive end is on top.", "in_order": [{"state": "the surface before the step", "is": "a minimum", "energy_eV": 0.0, "lengths_Å": {"H147–Si10": 4.34, "B146–Si15": 2.34, "B146–H147": 1.2}, "stiff_vibrations_per_cm": [2336, 2593], "bonded_neighbours_Å": {"Si10": "Si22 2.33, Si26 2.33, Si9 2.34", "Si15": "B146 2.34, Si27 2.36, Si16 2.38, Si31 2.39", "B146": "H147 1.20, H148 1.23, Si11 2.01, Si27 2.12, Si15 2.34", "H147": "B146 1.20"}, "loewdin_charges_e": {"Si10": 0.24, "Si15": 0.36, "B146": -0.56, "H147": 0.09, "mean of all atoms": 0.04}, "gap_eV": {"r²SCAN+rVV10": 0.62, "HSE06-D3(BJ)": 1.0}, "band_edges_from_the_vacuum_eV": {"r²SCAN+rVV10": {"highest_filled": -5.32, "lowest_empty": -4.7}, "HSE06-D3(BJ)": {"highest_filled": -5.49, "lowest_empty": -4.49}}, "dipole_e_Å": -0.3}, {"state": "the path's start", "is": "a minimum", "energy_eV": 0.12, "lengths_Å": {"H147–Si10": 4.01, "B146–Si15": 2.33, "B146–H147": 1.2}}, {"state": "the saddle", "is": "a saddle", "energy_eV": 1.77, "lengths_Å": {"H147–Si10": 1.68, "B146–Si15": 3.66, "B146–H147": 1.85}, "angles_deg": {"B146–H147–Si10": 151, "H147–B146–Si15": 138}, "imaginary_wavenumber_per_cm": 1099, "stiff_vibrations_per_cm": [2638], "bonded_neighbours_Å": {"Si10": "H147 1.68, Si26 2.32, Si22 2.34, Si9 2.55", "Si15": "Si31 2.32, Si16 2.33, Si27 2.34", "B146": "H148 1.19, Si11 1.93, Si27 2.26", "H147": "Si10 1.68"}, "loewdin_charges_e": {"Si10": 0.14, "Si15": 0.24, "B146": -0.37, "H147": -0.02, "mean of all atoms": 0.04}, "moments_muB": {"cell": -2.0, "Si9": -0.6, "B146": -0.3, "Si10": -0.26}, "gap_eV": {"r²SCAN+rVV10": 0.5, "HSE06-D3(BJ)": 0.77}, "dipole_e_Å": -0.25}, {"state": "the path's end", "is": "a minimum", "energy_eV": -0.61, "lengths_Å": {"H147–Si10": 1.49, "B146–Si15": 2.0, "B146–H147": 4.42}, "stiff_vibrations_per_cm": [2164, 2560], "bonded_neighbours_Å": {"Si10": "H147 1.49, Si22 2.36, Si26 2.36, Si9 2.40", "Si15": "B146 2.00, Si16 2.36, Si31 2.42, Si27 2.43", "B146": "H148 1.20, Si11 1.99, Si15 2.00, Si27 2.12", "H147": "Si10 1.49"}, "loewdin_charges_e": {"Si10": 0.17, "Si15": 0.24, "B146": -0.56, "H147": -0.04, "mean of all atoms": 0.04}, "moments_muB": {"cell": 0.0, "Si9": -0.58, "Si16": 0.57}, "gap_eV": {"r²SCAN+rVV10": 0.73, "HSE06-D3(BJ)": 1.07}, "dipole_e_Å": -0.22}]}, "structures": {"about": "Positions in Å of the reacting groups and the atoms that hold them, with the vacuum along +z. The slab is periodic in its plane, so two bonded atoms may be printed a cell apart. The minima and saddles are r²SCAN+rVV10's.", "the path's start": "Si9 0.85 7.69 14.88; Si10 3.15 7.69 14.81; Si11 8.54 7.81 15.00; Si15 8.69 11.42 14.70; Si16 10.99 11.49 15.29; Si22 3.73 5.66 13.80; Si26 3.75 9.72 13.81; Si27 7.80 9.59 13.50; Si31 7.79 13.46 13.87; B146 7.69 9.52 15.61; H147 6.52 9.64 15.83; H148 8.46 10.18 16.31", "the saddle": "Si9 1.08 7.72 15.04; Si10 3.63 7.76 14.87; Si11 8.35 7.56 15.05; Si15 8.68 11.55 14.52; Si16 10.89 11.51 15.26; Si22 3.80 5.71 13.75; Si26 3.74 9.74 13.67; Si27 7.63 9.59 13.79; Si31 7.78 13.56 13.80; B146 6.85 8.60 15.67; H147 5.10 7.98 15.65; H148 6.65 9.46 16.46", "the path's end": "Si9 0.82 7.69 14.95; Si10 3.22 7.69 14.97; Si11 8.50 7.91 15.06; Si15 8.45 11.35 15.03; Si16 10.80 11.48 14.90; Si22 3.73 5.71 13.80; Si26 3.76 9.67 13.79; Si27 7.79 9.62 13.47; Si31 7.79 13.39 13.92; B146 7.62 9.62 15.58; H147 3.72 7.70 16.38; H148 6.44 9.61 15.78"}, "notes_on_the_results": {"doubts": ["As relaxed, the surface differs from the surface as it was built and described: it has gained 1 Si–B bond.", "In at least one state a bare dimer is flat, with opposed spins, where the clean face's are buckled. ", "The program warned of the lowest product in HSE06-D3(BJ) (dispersion reference change).", "The total spin changes between the path's start and the saddle. The crossing between the spin states wasn't calculated, and may lie higher or slow the step.", "The total spin changes between the saddle and the path's end. The crossing between the spin states wasn't calculated, and may lie higher or slow the step.", "The single point of the saddle has a force of 0.09 eV/Å, where the run that made its structure had 0.01."]}, "run_times": ["relaxations with the learned potential PET-MAD and D3(BJ) (148 atoms): 87 s on 8 vCPUs (AMD EPYC).", "r²SCAN+rVV10 relaxation in our DFT code, with the learned potential PET-MAD choosing the steps, 10 runs (148 atoms): 72 to 685 s each on 16 vCPUs (AMD EPYC, Intel Xeon).", "r²SCAN+rVV10 single point in our DFT code, with a search for lower electronic states, 18 runs (148 atoms): 125 to 518 s each on 16 vCPUs (AMD EPYC, Intel Xeon).", "search for the step's paths with the learned potential PET-MAD and D3(BJ) (148 atoms): 3,204 s on 16 vCPUs (AMD EPYC).", "r²SCAN+rVV10 search for saddles and their ends in our DFT code, with the learned potential PET-MAD choosing the steps, 2 runs (148 atoms): 1,773 to 2,076 s each on 16 vCPUs (AMD EPYC).", "rev-vdW-DF2 single point in our DFT code, with a search for lower electronic states, 2 runs (148 atoms): 79 to 111 s each on 16 vCPUs (AMD EPYC, Intel Xeon).", "RPBE single point in our DFT code, with a search for lower electronic states, 2 runs (148 atoms): 69 to 71 s each on 16 vCPUs (AMD EPYC, Intel Xeon).", "HSE06-D3(BJ) single point in our DFT code, with a search for lower electronic states (148 atoms): 20 s on one H200.", "rev-vdW-DF2 single points on 2 structures in our DFT code, with a search for lower electronic states (148 atoms): 335 s on 16 vCPUs (AMD EPYC).", "RPBE single points on 2 structures in our DFT code, with a search for lower electronic states (148 atoms): 357 s on 16 vCPUs (AMD EPYC).", "HSE06-D3(BJ) single points on 2 structures in our DFT code, with a search for lower electronic states (148 atoms): 52 s on one H200.", "r²SCAN+rVV10 force constants by finite differences in our DFT code, 3 runs (148 atoms): 956 to 4,976 s each on 16 vCPUs (AMD EPYC).", "search for the lowest product with the learned potential PET-MAD and D3(BJ) (148 atoms): 736 s on 16 vCPUs (AMD EPYC).", "HSE06-D3(BJ) single point in our DFT code, with a search for lower electronic states (148 atoms): 487 s on 16 vCPUs (AMD EPYC)."]}